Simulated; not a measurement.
{"formula": "Mg2SnSe4", "space_group": "Pnma", "property": "surface energy and band edges", "of": {"face": "(1 2 1)", "termination": "Se (out of 3 Se), with 2 Se (out of 3 Se) at 0.61 Å and Se at 0.83 Å beneath it as cut"}, "method": {"name": "r²SCAN+rVV10 on a slab, with HSE06 for the band edges that are marked so", "program": "dft", "known_error": "In our tests on ten faces, ionisation energies were on average 0.4 eV off in HSE06 and 0.8 in r²SCAN, and up to 1.1 and 1.7 too low (MgO), and seven faces' affinities 0.3 and 0.4 eV off on average, and up to 0.9 and 1.2; the surface energy is untested."}, "notes": ["The band edges are the crystal's own, and leave out the face's states in the gap.", "The cut isn't flat, but goes round some atoms.", "The cut breaks 9.4 Mg–Se (2.67 to 2.84 Å) and 0.9 Sn–Se (2.54 Å) bonds per nm², for the two new faces together.", "The slab is bare and stoichiometric. A learned potential (PET-OMat) chose its cut and starting positions, from which r²SCAN+rVV10 relaxed it, with its middle held. A reconstruction may have been missed.", "The remaining notes are on the crystal's structure and ground state.", "The gap in r²SCAN+rVV10 is typically 20 to 30% too narrow, by our tests.", "With spin–orbit coupling a gap in r²SCAN+rVV10 is usually too narrow, so it needn't be nearer the real one than the gap without."], "caution": "The crystal's structure or ground state is in some doubt; see the notes after the results.", "values": {"surface_energy_J_per_m2": 0.53, "ionisation_energy_eV": 6.46, "electron_affinity_eV": 4.61, "ionisation_energy_hse06_eV": 6.74, "electron_affinity_hse06_eV": 4.37, "gap_at_face_eV": 1.51, "filled_surface_states_above_valence_top_eV": 0.35, "tensile_surface_stress_averaged_over_directions_N_per_m": 0.5, "outer_atoms_move_out_from_slab_middle_A": {"Se": -0.19}}, "structure": {"cell": {"a": 13.61, "b": 7.88, "c": 6.517}, "sites": [["Mg", "4a", 0, 0, 0], ["Mg", "4c", 0.2314, 0.25, 0.5006], ["Sn", "4c", 0.4116, 0.25, 0.92], ["Se", "4c", 0.0782, 0.25, 0.7562], ["Se", "4c", 0.4076, 0.25, 0.3032], ["Se", "8d", 0.1694, 0.5018, 0.239]], "relaxed_in": "r²SCAN+rVV10", "starting_structure": "a calculated one from the Materials Project", "slab": {"atoms": 168, "thickness_A": 19.6, "surface_cell": {"a": 15.09, "b": 15.23, "gamma": 111.7}}}, "ground_state": {"method": "r²SCAN+rVV10", "program": "dft", "energy_above_hull_meV_per_atom": 11, "magnetic_order": "none"}, "notes_on_the_results": {"notes": ["The values leave out spin–orbit coupling, which takes the crystal's gap from 1.86 to 1.74 eV, and can move both band edges.", "The remaining notes are on the crystal's structure and ground state.", "The ground state's band edges weren't searched for again with spin–orbit coupling, so its gap with that may be too wide."]}, "run_times": {"this_property": ["The learned potential PET-OMat, first guess at the structure, which DFT may not use (28 atoms): 9 s on 4 vCPUs (AMD EPYC).", "The learned potential PET-OMat, screening and relaxations of candidate slabs, 3 runs (at most 128 atoms): from 1.8 min (1 face) to 8.8 min (13 faces) on 16 vCPUs (AMD EPYC), summing to 13 min.", "r²SCAN+rVV10 relaxation in a fixed cell (28 atoms, 9 k-points, cell with vacuum, 6 steps): 24 s on 16 vCPUs (AMD EPYC).", "r²SCAN+rVV10 single point (28 atoms, 12 k-points, cell with vacuum): 16 s on 16 vCPUs (AMD EPYC).", "r²SCAN+rVV10 single point, 2 runs (28 atoms): 22 s (24 k-points) and 48 s (32 k-points) on 4 vCPUs (Intel Xeon 6975P-C).", "r²SCAN+rVV10 relaxation in a fixed cell, 6 runs (cell with vacuum): from 53 s (56 atoms, 9 k-points, 6 steps) to 4.8 min (168 atoms, 4 k-points, 7 steps) on 16 vCPUs (AMD EPYC), summing to 12 min.", "r²SCAN+rVV10 single point, 9 runs: from 14 s (56 atoms, 2 k-points, cell with vacuum) to 2.8 min (168 atoms, 4 k-points, cell with vacuum) on 16 vCPUs (AMD EPYC), summing to 8.9 min.", "r²SCAN+rVV10 single point (28 atoms, 4 k-points, cell with vacuum): 29 s on 4 vCPUs (AMD EPYC).", "r²SCAN+rVV10 single point with band energies, 3 runs (cell with vacuum): from 1.8 min (56 atoms, 12 k-points, bands at 16 k-points) to 11 min (168 atoms, 4 k-points, bands at 14 k-points) on 16 vCPUs (AMD EPYC), summing to 16 min.", "r²SCAN+rVV10 single point with band energies (28 atoms, 18 k-points, bands at 1 k-point): 29 s on 4 vCPUs (AMD EPYC).", "HSE06 single point with band energies (28 atoms, 18 k-points, bands at 1 k-point): 39 s on 32 vCPUs (AMD EPYC).", "HSE06 single point, 3 runs (cell with vacuum): from 40 s (28 atoms, 4 k-points) to 4.1 min (112 atoms, 1 k-point) on 16 vCPUs (AMD EPYC), summing to 6.2 min.", "Together these used 16 vCPU-hours.", "These runs were for 4 cuts of its faces together."]}}